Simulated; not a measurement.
{"formula": "Sc4Pd2CuAu", "space_group": "R-3m", "property": "orbital make-up of the electronic states", "method": {"name": "r²SCAN, with Löwdin's projections of the states", "program": "our DFT code", "known_error": "In our tests on 61 crystals, our DFT code and VASP agreed within 0.05 eV on a centre and 1 point on a share nine times in ten, but another choice of orbitals often changes a share by 10 to 60% of itself, and typically moves a centre by 0.1 eV, or by 0.3 for an early metal's d and 0.7 for a metal's p."}, "notes": ["Our DFT code projects the states on free atoms' orbitals, made orthogonal by Löwdin's method, and our own script averages over energy, so counts and shares are approximate.", "A shell's centre is the mean energy of the middle 80% of its filled states, over all its element's atoms, and its marks are the means around their 10% and 90% points. Its count includes its share of the bonds, so a formally empty shell has one too.", "Energies are from the Fermi level, and states are counted down to −12 eV, or −17 for Sc 3d. A shell may have gaps between its marks, so its centre is a mean and needn't be a level. Weight in a distant band can pull a mark far out, and the centre too.", "Densities of states are of both spins, and are converged to about 5%, except beside narrow peaks and in dips. Those at the Fermi level are averaged over about 0.1 eV, so beside a steep edge they take in its tail.", "The rest of the states lies in shells that aren't named, such as most elements' outer s, or in no orbital, as between the atoms. Most metals' empty p shells aren't projected on, so their neighbours' counts and shares take in part of that weight.", "The d shell of Sc is wide enough to take in part of the neighbours' states, so its weight in the filled states and at the Fermi level can be too high.", "These states are calculated without spin–orbit coupling, which would split Au 5d."], "structure": {"cell": {"a": 4.669, "c": 22.938}, "sites": [["Sc", "6c", 0, 0, 0.1225], ["Sc", "6c", 0, 0, 0.3728], ["Pd", "6c", 0, 0, 0.2512], ["Cu", "3a", 0, 0, 0], ["Au", "3b", 0, 0, 0.5]], "relaxed_in": "r²SCAN", "starting_structure": "a calculated one from the Alexandria database"}, "values": {"filled_shells": {"Sc 3d": {"electrons_per_atom": 1.8, "centre_eV": -2.25, "lower_mark_eV": -5.0, "upper_mark_eV": -0.3}, "Pd 4d": {"electrons_per_atom": 9.3, "centre_eV": -3.62, "lower_mark_eV": -4.5, "upper_mark_eV": -2.6}, "Cu 3d": {"electrons_per_atom": 9.7, "centre_eV": -3.29, "lower_mark_eV": -3.9, "upper_mark_eV": -2.6}, "Au 5d": {"electrons_per_atom": 9.6, "centre_eV": -5.5, "lower_mark_eV": -5.8, "upper_mark_eV": -4.2}}, "states_at_the_fermi_level_per_eV_per_atom": 0.69, "mean_states_per_eV_per_atom_in_ranges_from_the_fermi_level": {"−1.5 to 0 eV": 0.5, "−0.3 to 0 eV": 0.62, "0 to 0.3 eV": 0.69, "0 to 1.5 eV": 1.1}, "shares_at_the_fermi_level_percent": {"Sc 3d": 56, "Pd 4d": 8, "Au 5d": 2, "Cu 3d": 2, "the rest": 32}, "states_at_the_fermi_level_per_eV_per_atom_of_its_element": {"Sc 3d": 0.77, "Pd 4d": 0.21, "Cu 3d": 0.1, "Au 5d": 0.12}}, "ground_state": {"method": "r²SCAN", "program": "our DFT code", "energy_above_hull_meV_per_atom": 11, "magnetic_order": "none"}, "notes_on_the_results": {"notes": ["Within 1.5 eV of the Fermi level the density of states, per eV and atom and averaged over about 0.1 eV, is highest (1.90) at +0.90 eV. It stays above half of that from +0.53 to +1.08 eV. Within 1.5 eV of the Fermi level it is lowest (0.32) at −1.25 eV."]}, "run_times": {"this_property": ["Our DFT code, r²SCAN single point with density of states (8 atoms, 9×9×9 k-mesh, 17×17×17 k-mesh for the density of states): 33 s on 16 vCPUs (AMD EPYC)."]}}